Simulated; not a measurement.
{"formula": "TmNi2Ge2", "space_group": "I4/mmm", "property": "electric field gradients and quadrupole couplings", "method": {"name": "r²SCAN", "program": "our DFT code", "known_error": "In our tests on 74 crystals, 83 quadrupole couplings of various elements lay typically 10% from the measured ones, and within 25% four times in five, though small ones can be far off."}, "notes": ["The gradients are for atoms at rest. Vzz is the tensor's principal value of largest size. A coupling is the size of eQVzz/h, for the isotope's tabulated quadrupole moment Q (Stone, IAEA, INDC(NDS)-0833, 2021).", "The gradient at Ni is less sure than the known error says. In our repeats of gradients over 0.3 × 10²¹ V/m² that passed our other checks, our DFT code's and VASP's sizes differed by over a quarter at 17 of 48 sites of Ni and 12 of 44 of Ir, against 4% of all others.", "In our tests on five metals of lanthanides with 4f in the core, each relaxed in both codes, our DFT code's and VASP's gradients at atoms other than the lanthanide and Pt differed by up to a quarter, and small ones and their asymmetries by more.", "Any hyperfine field from the 4f moments of Tm is left out.", "The remaining notes are on the crystal's structure and ground state.", "Tm is calculated as trivalent, with its 4f electrons held in the core, so their moment and levels are left out. Its PAW file is pslibrary's, regenerated with an added f projector that was set by agreement with VASP."], "caution": "Some of these results are doubtful; see the notes after them.", "values": {"sites": {"Tm": {"Vzz_1e21_V_per_m2": null}, "Ni": {"Vzz_1e21_V_per_m2": 0.72, "asymmetry": 0.0, "isotope": "61Ni", "quadrupole_coupling_size_MHz": 2.81, "highest_NQR_line_MHz": 1.41}, "Ge": {"Vzz_1e21_V_per_m2": 6.93, "asymmetry": 0.0, "Vzz_axis": "along c (towards a neighbouring Ge)", "isotope": "73Ge", "quadrupole_coupling_size_MHz": 32.9, "highest_NQR_line_MHz": 5.48}}}, "structure": {"cell": {"a": 4.008, "c": 9.662}, "sites": [["Tm", "2a", 0, 0, 0], ["Ni", "4d", 0, 0.5, 0.25], ["Ge", "4e", 0, 0, 0.3719]], "relaxed_in": "r²SCAN", "starting_structure": "a calculated one from the Materials Project"}, "ground_state": {"method": "r²SCAN", "program": "our DFT code", "energy_above_hull_meV_per_atom": 0, "magnetic_order_without_4f_moments": "none"}, "notes_on_the_results": {"notes": ["In 10²¹ V/m², Vzz comes out as −2.92 (asymmetry 0.00) at Tm. That isn't given as a value, since the 4f electrons are frozen as a round shell, which leaves out their own gradient.", "By Löwdin's projections, Ge's p orbital along the axis of Vzz holds 0.95 electrons, and the two across it 1.13 each on average. These counts move charge from anions to cations, so they compare only between sites with like neighbours, and to about 0.03 electron. In our tests an imbalance of under 0.2 electron followed the gradient poorly.", "At Ni, a coarser mesh of k-points may change the gradient by up to a quarter, or by 0.04 × 10²¹ V/m² where it is small."]}, "run_times": {"this_property": ["Our DFT code, r²SCAN single point with electric field gradients, 2 runs (5 atoms): 20 s (3,087 k-points) and 28 s (4,800 k-points) on 4 vCPUs (AMD EPYC).", "Our DFT code, r²SCAN single point (5 atoms, 1,125 k-points): 15 s on 4 vCPUs (AMD EPYC).", "Together these used 4.2 vCPU-minutes."]}}